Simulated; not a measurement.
{"property": "hyperfine couplings of a paramagnetic defect, as ESR and ENDOR would see them", "host": "wurtzite AlN", "formula": "AlN", "defect": "Mn on a site of Al", "symbol": "Mn_Al", "charge": -1, "spin_S": "5/2", "method": "Every coupling is calculated by DFT, and not measured, in the plane-wave PAW program VASP 6.6.1 (a patched build), with the tensors as in Szász, Hornos, Marsman and Gali (Phys. Rev. B 88, 075202). Each is under its method's name: the screened hybrid HSE06; DD-PBE0, an unscreened hybrid with a share of 1/ε∞ = 0.236 of exact exchange (with ε∞ from r²SCAN in our DFT code); the meta-GGA r²SCAN; or the GGA PBEsol. With less exact exchange a trapped carrier tends to spread further. The cell has 160 sites, on r²SCAN's lattice from our DFT code, with the Γ point alone, a cutoff of 400 eV and the PAW files Al_GW, Mn_pv and N. The starting structure and the spin came from an earlier search over sites, shapes and spins, in r²SCAN and HSE06 in our DFT code. HSE06 relaxed it at that spin, aiming at forces under 0.05 eV/Å. Each method was then made self-consistent at that one structure and spin, from HSE06's orbitals. To show the one k-point's error, which is probably smaller in the hybrids, PBEsol was also run on a 2×2×2 Monkhorst–Pack mesh. The contact term includes VASP's perturbative term for the core's polarisation at Mn and N, which VASP finds with a GGA's potential in every method. It leaves out the frozen core's polarisation at Al. No zero-field splitting is given, since this method can't give one for spins on heavier atoms or on separate anions. The calculation is scalar-relativistic, with no spin–orbit coupling, and so has no g shift and no orbital term. It has no vibrations either. Nuclear spins, moments and abundances are from EasySpin's table, after Stone (IAEA INDC(NDS)-0658 and 0650).", "lab_check": "For transition-metal guests' own nuclei, the method missed its check against 28 measured couplings: HSE06's median error in a coupling's size was 39%, with 8 within 30%. DD-PBE0's was 39%, r²SCAN's 51% and PBEsol's 48%. Even the 16 d³ and d⁵ ions of V to Fe, which have little orbital moment, were all too small in size in HSE06, by 30 to 57%. The 5 d⁷ and d⁸ ions of Co, Ni and Cu, whose orbital term is left out, were all too large, by 15 to 216%. For nuclei other than transition-metal guests' own, the method passed its check against 73 measured couplings of 45 centres: HSE06's median error in a coupling's size was 7%, with 65 within 30%. DD-PBE0's was 7%, r²SCAN's 10% and PBEsol's 19%. HSE06's median error in 16 measured quadrupole couplings' sizes was 8%, and 58 of 71 centres had the point group of their source's model. Signs weren't checked, and many of the measured values were read from abstracts or from others' tables. Another 8 measured centres have no finished calculation. This centre was among the measured ones, and HSE06's error in size was -44% for the coupling of Mn that it puts at 107 MHz.", "known_error": "In tests in HSE06 on a few centres, the largest coupling of the atom with the most spin changed by up to 7% in a cell twice as large (5 centres, in SiC, AlN, Si₃N₄ and HfO₂), by up to 3% with a higher cutoff and finer grids (9 centres), and by under 1% when relaxed further (10). In the first two of those tests, weaker couplings changed by up to 11% and 6%. All of those were at the Γ point. For five more centres in smaller cells of InGaZnO₄, In₂O₃ and ZnO, three of them at a mean-value point, the higher cutoff and finer grids changed none by over 4%. In narrower gaps the spin reaches further, and the errors are larger: for Se⁺ in Si, in PBEsol, 512 sites on a mesh changed the nearest Si's coupling by about 20%, and a weaker one by over a factor of two. Each PAW file was tested on a few small radicals or free ions, against all-electron X2C in PySCF in the same functional, with the coupling's operator by our own code. Each isotope below has VASP's error in a for the worst test with s-like spin, and for the worst with pure p or d spin, whose a comes from polarisation alone, where there was such a test. Those errors are percentages of the all-electron HSE06 value, and a positive one lies on the side away from zero. With p or d spin, much of r²SCAN's and PBEsol's difference from HSE06 in a is this error in the core's treatment, so b and the atoms' spins compare the functionals more fairly. The field gradients weren't tested in that way. Quadrupole couplings of B, Zn, Ga, Ge and In may be somewhat off. Searching 61 defects again, with three times the random moves, found a lower state at 7 of their 183 stable charges (4%).", "definitions": "Couplings are for H = S·A·I, with the state's whole spin S, and include the sign of the isotope's magnetic moment. The isotropic part a is the contact term. The axial part b is half of the dipolar principal value of largest size, so an axial tensor has a + 2b along its axis and a − b across it. At g = 2, 28.0 MHz splits a line by 1 mT. Vzz is the electric field gradient's principal value of largest size, and η is |Vxx − Vyy|/|Vzz|. In the methods other than HSE06, b and Vzz are from the principal values whose axes lie nearest to HSE06's. An atom's spin is the net spin, in electrons, of all the space that is nearer to it than to any other atom, so a vacancy's is shared among its neighbours. The parts by angular momentum are those within its PAW sphere, which misses much of a diffuse orbital and can take in some of a neighbour's. Places are in Å from the defect's middle. They and the axes are in the Cartesian frame of the primitive cell below. A small v is a vacancy.", "notes": ["Spin lies in the d shell of Mn. Except in high-spin d⁵ and octahedral d³, the missing orbital term can change its couplings by up to a factor of three, or even their sign.", "The quadrupole coupling of Al may be somewhat too small, through its PAW file."], "structure_in_HSE06": {"in_words": "One Mn lies on a 4-fold site of Al, with 4 N at 2.06 to 2.08 Å.", "atoms_as_element_x_y_z_spin": ["Mn 0.00 0.00 0.00 4.53", "N -1.69 -0.98 -0.66 0.07", "N 1.69 -0.98 -0.66 0.07", "N 0.00 1.95 -0.66 0.07", "N 0.00 0.00 2.08 0.07"]}, "spin_on_all_atoms_by_element": {"HSE06": {"Al": 0.13, "Mn": 4.53, "N": 0.34}, "DD-PBE0": {"Al": 0.13, "Mn": 4.52, "N": 0.35}, "r²SCAN": {"Al": 0.14, "Mn": 4.44, "N": 0.42}, "PBEsol": {"Al": 0.2, "Mn": 4.29, "N": 0.51}, "PBEsol on the mesh": {"Al": 0.2, "Mn": 4.3, "N": 0.51}}, "isotopes": {"⁵⁵Mn": {"I": "5/2", "γ/2π_MHz/T": 10.529, "Q_barn": 0.33, "natural_abundance_percent": 100.0, "tests_on_radicals": {"with pure d spin": {"all_electron_a_in_HSE06_MHz": -291, "VASP's_error_percent": {"HSE06": -9, "r²SCAN": 13, "PBEsol": 0}}}}, "²⁷Al": {"I": "5/2", "γ/2π_MHz/T": 11.103, "Q_barn": 0.1466, "natural_abundance_percent": 100.0, "tests_on_radicals": {"with s-like spin": {"all_electron_a_in_HSE06_MHz": 640, "VASP's_error_percent": {"HSE06": -1, "r²SCAN": -5, "PBEsol": 0}}, "with pure p spin": {"all_electron_a_in_HSE06_MHz": -118, "VASP's_error_percent": {"HSE06": 4, "r²SCAN": 11, "PBEsol": -4}}, "VASP's_error_in_b_in_HSE06_percent": 0}}, "¹⁴N": {"I": "1", "γ/2π_MHz/T": 3.078, "Q_barn": 0.02044, "natural_abundance_percent": 99.632, "tests_on_radicals": {"with s-like spin": {"all_electron_a_in_HSE06_MHz": 127, "VASP's_error_percent": {"HSE06": 2, "r²SCAN": 13, "PBEsol": 5}}, "with pure p spin": {"all_electron_a_in_HSE06_MHz": 26.2, "VASP's_error_percent": {"HSE06": 6, "r²SCAN": 67, "PBEsol": 22}}, "VASP's_error_in_b_in_HSE06_percent": 3}}}, "about_the_shells": "No symmetry was imposed on the runs. The approximate point group has those of the crystal's operations that keep the nearby atoms within 0.07 Å (0.2 Å in a flexible network, if its bonds match), and the main spins and their couplings within 15%, in HSE06 or on a mesh if one was run. Spins and tensors are averaged over it, since the supercell and its k-point often have less symmetry than the defect. Where they split like nuclei by more than that, the group found is too low. A shell is the nuclei of one element that lie about as far from the defect's middle and whose principal values match within about 5% of the largest, by symmetry or by chance. Its values are their mean, and its place, neighbours and axis are those of one of them. Only the defect's own atoms, those with the most spin and the most strongly coupled are given, and none that lies nearly as close to the defect's image in the next cell. The values are for one frozen structure, whose spin can be gathered on fewer atoms than ESR finds. A real centre that hops or tunnels between like distortions shows their average, and one on another of the host's sites may differ.", "approximate_point_group": "C3v", "shells": [{"nucleus": "⁵⁵Mn", "count": 1, "role": "the defect's own and the one with the most spin in HSE06", "place_Å": "0.00 0.00 0.00", "neighbours": "4 N at 2.06 to 2.08 Å", "spin_on_each_atom": {"HSE06": 4.529, "DD-PBE0": 4.519, "r²SCAN": 4.44, "PBEsol": 4.292, "PBEsol on the mesh": 4.295}, "spin_in_its_sphere_in_HSE06": {"s": 0.028, "p": 0.073, "d": 4.27}, "isotropic_a_MHz": {"HSE06": -107, "DD-PBE0": -108, "r²SCAN": -74.1, "PBEsol": -87.3, "PBEsol on the mesh": -87.2}, "core's_part_of_a_in_HSE06_MHz": -222, "axial_b_MHz": {"HSE06": 0.13, "DD-PBE0": 0.14, "r²SCAN": 0.17, "PBEsol": 0.35, "PBEsol on the mesh": 0.32}, "principal_values_in_HSE06_MHz": [-107, -107, -107], "quadrupole_coupling_eQVzz/h_MHz": {"HSE06": 6.03, "DD-PBE0": 5.98, "r²SCAN": 6.29, "PBEsol": 5.4, "PBEsol on the mesh": 5.28}, "η_in_HSE06": 0.0}, {"nucleus": "²⁷Al", "count": 6, "place_Å": "1.55 2.70 -0.02", "from_the_nearest_atom_with_the_most_spin_Å": 3.12, "neighbours": "4 N at 1.84 to 1.91 Å", "spin_on_each_atom": {"HSE06": 0.011, "DD-PBE0": 0.012, "r²SCAN": 0.013, "PBEsol": 0.017, "PBEsol on the mesh": 0.017}, "spin_in_its_sphere_in_HSE06": {"s": 0.002, "p": 0.002, "d": 0.002}, "isotropic_a_MHz": {"HSE06": 2.72, "DD-PBE0": 2.8, "r²SCAN": 3.15, "PBEsol": 3.78, "PBEsol on the mesh": 3.84}, "axial_b_MHz": {"HSE06": 0.6, "DD-PBE0": 0.6, "r²SCAN": 0.58, "PBEsol": 0.58, "PBEsol on the mesh": 0.58}, "principal_values_in_HSE06_MHz": [3.91, 2.27, 1.98], "axis_of_b_in_HSE06": "0.58 0.82 0.06", "quadrupole_coupling_eQVzz/h_MHz": {"HSE06": -4.6, "DD-PBE0": -4.6, "r²SCAN": -4.41, "PBEsol": -4.33, "PBEsol on the mesh": -4.3}, "η_in_HSE06": 0.46}, {"nucleus": "²⁷Al", "count": 3, "place_Å": "-1.57 -0.91 -2.50", "from_the_nearest_atom_with_the_most_spin_Å": 3.09, "neighbours": "4 N at 1.85 to 1.90 Å", "spin_on_each_atom": {"HSE06": 0.006, "DD-PBE0": 0.007, "r²SCAN": 0.007, "PBEsol": 0.01, "PBEsol on the mesh": 0.01}, "spin_in_its_sphere_in_HSE06": {"s": 0.001, "p": 0.001, "d": 0.002}, "isotropic_a_MHz": {"HSE06": 2.48, "DD-PBE0": 2.56, "r²SCAN": 2.69, "PBEsol": 3.31, "PBEsol on the mesh": 3.34}, "axial_b_MHz": {"HSE06": 0.65, "DD-PBE0": 0.65, "r²SCAN": 0.63, "PBEsol": 0.64, "PBEsol on the mesh": 0.64}, "principal_values_in_HSE06_MHz": [3.79, 1.97, 1.69], "axis_of_b_in_HSE06": "0.42 0.24 0.87", "quadrupole_coupling_eQVzz/h_MHz": {"HSE06": -2.68, "DD-PBE0": -2.68, "r²SCAN": -2.53, "PBEsol": -2.51, "PBEsol on the mesh": -2.53}, "η_in_HSE06": 0.21}, {"nucleus": "²⁷Al", "count": 3, "place_Å": "1.55 -0.90 2.50", "from_the_nearest_atom_with_the_most_spin_Å": 3.08, "neighbours": "4 N at 1.84 to 1.91 Å", "spin_on_each_atom": {"HSE06": 0.008, "DD-PBE0": 0.008, "r²SCAN": 0.009, "PBEsol": 0.012, "PBEsol on the mesh": 0.012}, "spin_in_its_sphere_in_HSE06": {"s": 0.001, "p": 0.002, "d": 0.002}, "isotropic_a_MHz": {"HSE06": 1.85, "DD-PBE0": 1.92, "r²SCAN": 2.12, "PBEsol": 2.54, "PBEsol on the mesh": 2.47}, "axial_b_MHz": {"HSE06": 0.6, "DD-PBE0": 0.59, "r²SCAN": 0.58, "PBEsol": 0.57, "PBEsol on the mesh": 0.57}, "principal_values_in_HSE06_MHz": [3.04, 1.42, 1.08], "axis_of_b_in_HSE06": "0.59 -0.34 0.73", "quadrupole_coupling_eQVzz/h_MHz": {"HSE06": -4.34, "DD-PBE0": -4.34, "r²SCAN": -4.16, "PBEsol": -4.11, "PBEsol on the mesh": -4.08}, "η_in_HSE06": 0.54}, {"nucleus": "²⁷Al", "count": 1, "place_Å": "0.00 0.00 -4.99", "from_the_nearest_atom_with_the_most_spin_Å": 4.99, "neighbours": "4 N at 1.89 Å", "spin_on_each_atom": {"HSE06": 0.002, "DD-PBE0": 0.003, "r²SCAN": 0.003, "PBEsol": 0.004, "PBEsol on the mesh": 0.004}, "spin_in_its_sphere_in_HSE06": {"s": 0.001, "p": 0.001}, "isotropic_a_MHz": {"HSE06": 1.29, "DD-PBE0": 1.33, "r²SCAN": 1.65, "PBEsol": 1.98, "PBEsol on the mesh": 1.94}, "axial_b_MHz": {"HSE06": 0.25, "DD-PBE0": 0.25, "r²SCAN": 0.27, "PBEsol": 0.28, "PBEsol on the mesh": 0.28}, "principal_values_in_HSE06_MHz": [1.79, 1.04, 1.04], "axis_of_b_in_HSE06": "0.00 0.00 1.00", "quadrupole_coupling_eQVzz/h_MHz": {"HSE06": 0.63, "DD-PBE0": 0.63, "r²SCAN": 0.64, "PBEsol": 0.57, "PBEsol on the mesh": 0.53}}, {"nucleus": "¹⁴N", "count": 1, "place_Å": "0.00 0.00 2.08", "from_the_nearest_atom_with_the_most_spin_Å": 2.08, "neighbours": "3 Al at 1.84 to 1.85 Å and 1 Mn at 2.08 Å", "spin_on_each_atom": {"HSE06": 0.069, "DD-PBE0": 0.07, "r²SCAN": 0.082, "PBEsol": 0.098, "PBEsol on the mesh": 0.099}, "spin_in_its_sphere_in_HSE06": {"s": 0.002, "p": 0.02}, "isotropic_a_MHz": {"HSE06": 1.08, "DD-PBE0": 1.09, "r²SCAN": 1.95, "PBEsol": 0.98, "PBEsol on the mesh": 1.03}, "core's_part_of_a_in_HSE06_MHz": -0.34, "axial_b_MHz": {"HSE06": 0.23, "DD-PBE0": 0.24, "r²SCAN": 0.27, "PBEsol": 0.28, "PBEsol on the mesh": 0.28}, "principal_values_in_HSE06_MHz": [1.55, 0.85, 0.85], "axis_of_b_in_HSE06": "0.00 0.00 1.00", "quadrupole_coupling_eQVzz/h_MHz": {"HSE06": -0.08, "DD-PBE0": -0.07, "r²SCAN": -0.01, "PBEsol": 0.13, "PBEsol on the mesh": 0.1}}, {"nucleus": "¹⁴N", "count": 1, "place_Å": "0.00 0.00 -3.09", "from_the_nearest_atom_with_the_most_spin_Å": 3.09, "neighbours": "4 Al at 1.89 to 1.90 Å", "spin_on_each_atom": {"HSE06": 0.015, "DD-PBE0": 0.015, "r²SCAN": 0.016, "PBEsol": 0.019, "PBEsol on the mesh": 0.019}, "spin_in_its_sphere_in_HSE06": {"s": 0.002, "p": 0.008}, "isotropic_a_MHz": {"HSE06": 0.9, "DD-PBE0": 0.91, "r²SCAN": 1.14, "PBEsol": 1.23, "PBEsol on the mesh": 1.21}, "core's_part_of_a_in_HSE06_MHz": -0.1, "axial_b_MHz": {"HSE06": 0.29, "DD-PBE0": 0.29, "r²SCAN": 0.3, "PBEsol": 0.3, "PBEsol on the mesh": 0.3}, "principal_values_in_HSE06_MHz": [1.48, 0.61, 0.61], "axis_of_b_in_HSE06": "0.00 0.00 1.00", "quadrupole_coupling_eQVzz/h_MHz": {"HSE06": -0.02, "DD-PBE0": -0.02, "r²SCAN": -0.02, "PBEsol": -0.02, "PBEsol on the mesh": -0.05}}, {"nucleus": "¹⁴N", "count": 3, "place_Å": "-1.69 -0.98 -0.66", "from_the_nearest_atom_with_the_most_spin_Å": 2.06, "neighbours": "3 Al at 1.84 to 1.85 Å and 1 Mn at 2.06 Å", "spin_on_each_atom": {"HSE06": 0.069, "DD-PBE0": 0.071, "r²SCAN": 0.084, "PBEsol": 0.102, "PBEsol on the mesh": 0.101}, "spin_in_its_sphere_in_HSE06": {"s": 0.001, "p": 0.022}, "isotropic_a_MHz": {"HSE06": 0.73, "DD-PBE0": 0.75, "r²SCAN": 1.61, "PBEsol": 0.62, "PBEsol on the mesh": 0.7}, "core's_part_of_a_in_HSE06_MHz": -0.39, "axial_b_MHz": {"HSE06": 0.22, "DD-PBE0": 0.23, "r²SCAN": 0.27, "PBEsol": 0.28, "PBEsol on the mesh": 0.27}, "principal_values_in_HSE06_MHz": [1.18, 0.56, 0.45], "axis_of_b_in_HSE06": "0.82 0.47 0.31", "quadrupole_coupling_eQVzz/h_MHz": {"HSE06": 0.15, "DD-PBE0": 0.15, "r²SCAN": 0.12, "PBEsol": 0.09, "PBEsol on the mesh": 0.03}, "η_in_HSE06": 0.81}], "agreement_between_methods": {"about": "Each is against HSE06. The overlap is 1 − Σ|s − s′|/Σ(|s| + |s′|) over all atoms, and is 1 where their spins are the same. The counts and the mean are over the shells above that have a principal value of 5 MHz or more in HSE06, and the mean is of the changes' sizes, in the principal value whose axis lies nearest to that of HSE06's largest. DD-PBE0 has nearly HSE06's share of exact exchange in this host, so their agreement is little test.", "DD-PBE0": {"overlap_of_the_atoms'_spins": 1.0, "shells_with_the_same_sign_of_a": "1 of 1", "mean_change_in_the_largest_principal_value_percent": 1}, "r²SCAN": {"overlap_of_the_atoms'_spins": 0.98, "shells_with_the_same_sign_of_a": "1 of 1", "mean_change_in_the_largest_principal_value_percent": 31}, "PBEsol": {"overlap_of_the_atoms'_spins": 0.95, "shells_with_the_same_sign_of_a": "1 of 1", "mean_change_in_the_largest_principal_value_percent": 18}}, "host_crystal": {"space_group": "P6_3mc", "primitive_cell_Å": ["3.1071 0.0000 0.0000", "-1.5536 2.6908 0.0000", "0.0000 0.0000 4.9789"], "supercell_matrix": [[-4, 0, 0], [1, -2, 2], [2, 5, 0]], "nearest_image_Å": 12.4}, "run_times": ["a rough start in PBEsol or PBEsol+U, an HSE06 relaxation, and the couplings in HSE06 and then in the three other methods, and in PBEsol on a mesh, in VASP (160 atoms): 3,776 s on 16 vCPUs (AMD EPYC)."]}